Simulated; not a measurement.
{"formula": "Zr5Ti7O24", "space_group": "Pc", "property": "point defect", "of": {"defect": "interstitial O"}, "method": {"name": "HSE06 supercell at one k-point, with the atoms held where r²SCAN left them after a search in PBEsol, and corrected for its size", "program": "VASP 6.6.1, with our DFT code for the band gap and the permittivities, and pydefect 0.10.1 for the correction", "known_error": "This sort of defect wasn't checked systematically, but donors' levels deeper than 0.1 eV were 0.3 eV from measured ones on average, and anion vacancies' 0.5 eV."}, "notes": ["Charges from +4 to −2 were calculated, in a supercell of 144 atoms whose images lie 10.7 Å apart. There, at one mean-value k-point, away from Γ, VASP relaxed 24 defect structures with PBEsol, and then, with r²SCAN, the best at each charge that the defect held. A relaxation stops, often at its first step in the second functional, once it is predicted to gain under 4 meV more in the first or 8 meV in the second, and that gain is counted. One that runs out of steps may have up to 50 meV left. The size correction (after Kumagai and Oba) uses a static permittivity of 22 to 65 by axis.", "Each charge's spin was chosen at a k-point that splits degenerate levels, and in PBEsol unless another came close there, so a higher one may be the true one. Only its likeliest places were calculated, so a lower one may have been missed. Only the nearest neighbours are listed, so longer bonds may be left out.", "The remaining notes are on the crystal's structure and ground state.", "In a wide-gap oxide of Ti, V, Nb, Ta, Mo or W, the gap in r²SCAN is typically 0 to 15% below the measured edge of absorption, by our tests."], "caution": "Some of these results are doubtful; see the notes after them.", "structure": {"cell": {"a": 5.352, "b": 14.392, "c": 11.375, "beta": 118.16}, "sites": [["Zr", "2a", 0, 0.0793, 0], ["Zr", "2a", -0.0001, 0.2516, 0.466], ["Zr", "2a", 0.2874, 0.2568, 0.2207], ["Zr", "2a", 0.4994, 0.2549, 0.9707], ["Zr", "2a", 0.7786, 0.251, 0.7159], ["Ti", "2a", 0.2982, 0.4179, 0.6835], ["Ti", "2a", 0.3534, 0.0835, 0.7489], ["Ti", "2a", 0.4155, 0.4204, 0.4347], ["Ti", "2a", 0.4724, 0.0847, 0.4928], ["Ti", "2a", 0.8022, 0.4223, 0.1843], ["Ti", "2a", 0.8403, 0.0845, 0.2418], ["Ti", "2a", 0.9175, 0.419, 0.9337], ["O", "2a", 0.0141, 0.3302, 0.6259], ["O", "2a", 0.0565, 0.34, 0.328], ["O", "2a", 0.072, 0.0065, 0.1698], ["O", "2a", 0.0834, 0.3317, 0.8738], ["O", "2a", 0.0777, 0.0225, 0.4038], ["O", "2a", 0.1894, 0.4887, 0.5177], ["O", "2a", 0.1939, 0.1678, 0.8156], ["O", "2a", 0.198, 0.4902, 0.2686], ["O", "2a", 0.2263, 0.1692, 0.3536], ["O", "2a", 0.2847, 0.1814, 0.065], ["O", "2a", 0.3235, 0.1621, 0.6029], ["O", "2a", 0.4477, 0.3372, 0.5779], ["O", "2a", 0.5115, 0.3382, 0.1253], ["O", "2a", 0.5539, 0.3383, 0.8287], ["O", "2a", 0.5504, 0.0024, 0.6509], ["O", "2a", 0.5774, 0.0079, 0.909], ["O", "2a", 0.5922, 0.3347, 0.3775], ["O", "2a", 0.6928, 0.4904, 0.0182], ["O", "2a", 0.6956, 0.4869, 0.7674], ["O", "2a", 0.6945, 0.1738, 0.3105], ["O", "2a", 0.7139, 0.1636, 0.8478], ["O", "2a", 0.7669, 0.1699, 0.5606], ["O", "2a", 0.8276, 0.1657, 0.1039], ["O", "2a", 0.9457, 0.339, 0.0776]], "relaxed_in": "r²SCAN", "starting_structure": "a calculated one from the Materials Project"}, "values": {"host_band_gap_eV": 4.84, "stable_charges": [4, 2, 0, -2], "transition_levels": [{"charges": "+4/+2", "above_valence_band_eV": 0.4, "below_conduction_band_eV": 4.43}, {"charges": "+2/0", "above_valence_band_eV": 1.19, "below_conduction_band_eV": 3.65}, {"charges": "0/-2", "above_valence_band_eV": 2.38, "below_conduction_band_eV": 2.45}]}, "ground_state": {"method": "r²SCAN", "program": "our DFT code", "energy_above_hull_meV_per_atom": 13, "magnetic_order": "none"}, "notes_on_the_results": {"notes": ["VASP then ran HSE06 on eight of the defect's structures and on the perfect cell, with the atoms held. Those are the states that were stable in r²SCAN or might become so, and the hybrid hasn't tested any other charge. The valence-band top is the perfect cell's highest level, moved by r²SCAN's step from its k-point to the true top, and the gap of 4.8 eV is HSE06's by our DFT code.", "As the Fermi level rises through the gap, the defect's charge goes from +4 to +2, then 0, then −2. (+4/+2) lies 0.40 eV above the valence-band top and 4.43 eV below the conduction-band bottom. It takes more than one electron at once (negative U), and there the charge +3 lies 0.24 eV higher. (+2/0) lies 1.19 eV above the valence-band top and 3.65 eV below the conduction-band bottom. It takes more than one electron at once (negative U), and there the charge +1 lies 0.20 eV higher. (0/−2) lies 2.38 eV above the valence-band top and 2.45 eV below the conduction-band bottom. It takes more than one electron at once (negative U), and there the charge −1 lies 0.53 eV higher.", "Counting from the valence-band top, the study from r²SCAN's energies, in the same gap, has (+4/+3) at 0.56 eV; (+3/+2) at 0.63 eV; (+2/+1) at 1.08 eV; (+1/0) at 1.14 eV; (0/−2) at 2.23 eV.", "At a charge of −2, it has 2 Ti at 2.04 Å, 2 Zr at 2.14 to 2.50 Å and 3 O at 2.25 to 2.36 Å. At a charge of 0, it has 1 O at 1.46 Å. At a charge of +2, it has 2 O at 1.44 to 1.51 Å. At a charge of +4, with two unpaired electrons and 48% of the atoms' spin on two O, it has 2 O at 1.38 to 1.43 Å.", "At a charge of +1, HSE06 leaves a force of 1.7 eV/Å, net of any in the perfect cell, on an atom of a localised state that misses being stable by 0.20 eV, so that state might gain up to some tenths of an eV by relaxing.", "In the study in r²SCAN, the last hole at a charge of +4 is bound hardly more deeply, if at all, than one that traps itself in the perfect crystal, which gains 0.58 eV with its self-interaction avoided. So it may belong or pass to the host, and that charge may not be stable. In such a compound of Ti, HSE06's gap may be too wide as well as too narrow, and the levels' depths err with it."]}, "run_times": {"this_property": ["Our DFT code, r²SCAN single point (72 atoms, 20 k-points): 83 s on 4 vCPUs (Intel Xeon 6975P-C).", "Our DFT code, HSE06 single point with band energies (72 atoms, 8 k-points, bands at 3 k-points): 11 min on 32 vCPUs (Intel Xeon).", "Our DFT code, r²SCAN single point with band energies (72 atoms, 24 k-points, bands at 4 k-points): 99 s on 4 vCPUs (AMD EPYC 9R45).", "Our DFT code, r²SCAN DFPT Γ-point phonons, permittivity and Born charges with their ground state (72 atoms, 20 k-points, further k-points of its own for the field's response): 17 min on 16 vCPUs (AMD EPYC).", "pydefect, finite-size charge corrections, 41 runs: 2 to 11 s each on 4 vCPUs, summing to 2.6 min.", "Its runs, timed or not, include those on the perfect crystal, and the semilocal search for the defect's structures."]}}